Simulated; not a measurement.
{"formula": "ZrSi", "space_group": "Pnma", "property": "relaxed structure and ground state", "method": {"name": "BEEF-vdW", "program": "VASP 6.6.1", "in_general": "The crystal is relaxed with density functional theory in VASP, a plane-wave PAW code, using BEEF-vdW, a nonlocal van der Waals functional that was trained on molecules, solids and surfaces, with spin. DFT starts from a learned potential's guess (PET-MAD or PET-OMat) where that lies near the starting structure, and from the starting structure too where the guess goes far. A few collinear magnetic orders are tried wherever a moment survives, and the relaxation keeps the starting symmetry unless such an order lowers it. All this is at 0 K, for perfectly ordered crystals, without zero-point energy, spin–orbit coupling or a Hubbard U. VASP gives the energies, forces and stresses, and our own optimiser moves the atoms and the cell, with the stress corrected for the finite cutoff."}, "structure": {"cell": {"a": 7.018, "b": 3.793, "c": 5.317}, "sites": [["Zr", "4c", 0.176, 0.25, 0.1249], ["Si", "4c", 0.0425, 0.25, 0.6376]], "relaxed_in": "BEEF-vdW", "starting_structure": "a calculated one from the Materials Project", "before_relaxation": {"space_group": "Pnma", "cell": {"a": 7.007, "b": 3.793, "c": 5.317}, "sites": [["Zr", "4c", 0.1752, 0.25, 0.1246], ["Si", "4c", 0.0427, 0.25, 0.6369]]}}, "values": {"volume_Å3_per_atom": 17.69, "density_g_per_cm3": 5.6, "formation_energy_eV_per_atom": -0.929, "band_gap_eV": 0.0, "magnetic_order": "none"}, "notes_on_the_results": {"notes": ["Relaxed ZrSi: space group Pnma, 8 atoms in the primitive cell, 17.69 Å³ per atom, 5.60 g/cm³", "Neighbours: Zr has 7 Si at 2.74 to 2.93 Å and 6 Zr (2 at 3.39 and 4 at 3.43 Å). Si has 2 Si at 2.47 Å (100° apart) and 7 Zr at 2.74 to 2.93 Å.", "Formation energy: −0.929 eV per atom, from hcp Zr (space group P6_3/mmc) and Si (space group Fd-3m).", "Magnetism: no moments. No lower state came from starting with parallel spins.", "Band gap (BEEF-vdW): none, as the valence and conduction bands overlap, by at least 0.61 eV. The density of states at the Fermi level, averaged over about 0.1 eV, is 0.25 per eV per atom."]}, "run_times": {"this_calculation": ["VASP, BEEF-vdW single point, 4 runs (8 atoms): from 32 s (36 k-points, spin-polarised, light settings) to 78 s (168 k-points, spin-polarised, light settings) on 16 vCPUs (AMD EPYC), summing to 3.4 min.", "The learned potential PET-OMat, finite-difference Hessian to precondition DFT's relaxation (8 atoms): 8 s on 4 vCPUs (AMD EPYC).", "VASP, BEEF-vdW relaxation (8 atoms, 120 k-points, 5 steps): 3.1 min on 16 vCPUs (AMD EPYC).", "VASP, BEEF-vdW single point with band energies (8 atoms, 320 k-points, bands at 722 k-points): 6.2 min on 16 vCPUs (AMD EPYC).", "Together these used 3.4 vCPU-hours."]}}